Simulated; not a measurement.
{"formula": "C13H18N8", "space_group": "P-1", "property": "band gap", "method": {"name": "HSE06, without phonons or spin–orbit coupling, but for the values that name the coupling", "program": "dft", "known_error": "In our tests on crystals of molecules or rare-gas atoms, HSE06's gap was 2 to 4.6 eV narrower than our G₀W₀'s and 3.8 narrower than one measured band gap, though 0.3 above one edge of absorption."}, "notes": ["Coordinates of k are in the reciprocal axes of the conventional cell."], "values": {"band_gap_eV": 4.05, "gap_type": "indirect", "valence_top_at": "zone-boundary point k = (−0.5, 0.5, 0.5)", "conduction_bottom_at": "zone-boundary point k = (0, 0.5, −0.5)", "least_direct_gap_eV": 4.15, "least_direct_gap_at": "zone-boundary point k = (0, 0.5, −0.5)", "band_gap_with_spin_orbit_eV": 4.05}, "structure": {"cell": {"a": 8.113, "b": 9.352, "c": 9.512, "alpha": 94.07, "beta": 104.75, "gamma": 105.96}, "sites": [["C", "2i", 0.0249, 0.4869, 0.2199], ["C", "2i", 0.1338, 0.9761, 0.7473], ["C", "2i", 0.2048, 0.946, 0.1361], ["C", "2i", 0.2152, 0.4581, 0.9121], ["C", "2i", 0.2239, 0.5351, 0.2935], ["C", "2i", 0.2443, 0.4421, 0.5358], ["C", "2i", 0.2465, 0.6848, 0.8352], ["C", "2i", 0.2496, 0.8574, 0.563], ["C", "2i", 0.2896, 0.9284, 0.7223], ["C", "2i", 0.3011, 0.3283, 0.5939], ["C", "2i", 0.3442, 0.3282, 0.3812], ["C", "2i", 0.3997, 0.0133, 0.1649], ["C", "2i", 0.4646, 0.0597, 0.7656], ["H", "2i", 0.0106, 0.8827, 0.7154], ["H", "2i", 0.1154, 0.0641, 0.6806], ["H", "2i", 0.1284, 0.7612, 0.5319], ["H", "2i", 0.1336, 0.0247, 0.0951], ["H", "2i", 0.163, 0.0221, 0.8625], ["H", "2i", 0.155, 0.8416, 0.0578], ["H", "2i", 0.1736, 0.9145, 0.237], ["H", "2i", 0.1874, 0.5222, 0.5763], ["H", "2i", 0.2019, 0.2571, 0.9781], ["H", "2i", 0.2294, 0.9421, 0.4925], ["H", "2i", 0.2675, 0.6521, 0.3457], ["H", "2i", 0.2939, 0.5297, 0.2101], ["H", "2i", 0.3031, 0.2957, 0.7007], ["H", "2i", 0.3631, 0.8232, 0.5473], ["H", "2i", 0.3801, 0.3038, 0.2823], ["H", "2i", 0.4202, 0.3769, 0.0221], ["H", "2i", 0.4639, 0.1481, 0.8479], ["H", "2i", 0.4894, 0.1115, 0.6706], ["N", "2i", 0.0365, 0.4114, 0.8483], ["N", "2i", 0.0695, 0.6499, 0.7692], ["N", "2i", 0.2747, 0.4419, 0.4005], ["N", "2i", 0.2851, 0.3603, 0.9829], ["N", "2i", 0.3266, 0.5935, 0.9093], ["N", "2i", 0.3475, 0.8231, 0.824], ["N", "2i", 0.3633, 0.2573, 0.4964], ["N", "2i", 0.4673, 0.1424, 0.1301]], "relaxed_in": "r²SCAN+rVV10", "starting_structure": "a measured one from the Crystallography Open Database"}, "ground_state": {"method": "r²SCAN+rVV10", "program": "dft", "energy_above_hull_meV_per_atom": 164, "band_gap_eV": 3.22, "magnetic_order": "none"}, "notes_on_the_results": {"notes": ["Spin–orbit coupling doesn't change the gap in r²SCAN on this structure, and so is taken not to change HSE06's."]}, "run_times": {"this_property": ["HSE06 single point with band energies (78 atoms, 12 k-points, bands at 6 k-points): 34 s on 32 vCPUs (Intel Xeon).", "r²SCAN single point, 2 runs (78 atoms): 7 s (18 k-points) and 21 s (60 k-points) on 16 vCPUs (AMD EPYC).", "r²SCAN single point with band energies, 3 runs (78 atoms, 18 k-points): from 11 s (bands at 15 k-points) to 69 s (bands at 69 k-points) on 16 vCPUs, summing to 94 s.", "r²SCAN+SOC single point with band energies (78 atoms, 18 k-points, with a search for the band edges over many further k-points): 36 s on 16 vCPUs (AMD EPYC).", "Together these used 60 vCPU-minutes.", "Of these, the runs added for a study of the band edges with spin–orbit coupling (methods run: r²SCAN, r²SCAN+SOC) used 42 vCPU-minutes.", "A calculation may also rest on runs that weren't added for it."]}}